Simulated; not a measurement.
{"formula": "AgBiSe3", "space_group": "Cmcm", "property": "Bader charges", "method": {"name": "r²SCAN+rVV10, with Bader's analysis of the density", "program": "our DFT code", "known_error": "In our tests on over 100 crystals, our DFT code's and VASP's mean charges of an element differed by 0.01 e in the median, and by about 0.3 e at most, in perchlorates, where our DFT code's match a calculation with all the electrons."}, "notes": ["Sites are numbered by element in the order of the structure's list, and are given only where an element's atoms differ by 0.05 e or more.", "A Bader charge is not an oxidation state: in a salt it's usually smaller, and in an alloy it also counts how the atoms share the space.", "Our own script averages the atoms' charges, and gives any maximum of the density on a bond between two like atoms of a non-metal or metalloid to those atoms.", "Electrons between the atoms, as in an electride, count as an atom's unless the density has a maximum there.", "The values leave out spin–orbit coupling.", "The remaining notes are on the crystal's structure and ground state.", "r²SCAN+rVV10 puts Cu's and Ag's filled d levels too high, so such a compound's gap is typically 0.6 to 1.1 eV too narrow, and can close."], "values": {"mean_charges_e": {"Ag": 0.4, "Bi": 1.04, "Se": -0.48}, "charges_of_unlike_sites_e": {"Se1": -0.64, "Se2": -0.39}, "mean_basin_volumes_Å3": {"Ag": 19.1, "Bi": 25.4, "Se": 27.4}}, "structure": {"cell": {"a": 4.119, "b": 14.316, "c": 8.6}, "sites": [["Ag", "4a", 0, 0, 0], ["Bi", "4c", 0, 0.2591, 0.25], ["Se", "4c", 0, 0.8956, 0.25], ["Se", "8f", 0, 0.3763, 0.61]], "relaxed_in": "r²SCAN+rVV10", "starting_structure": "a calculated one from the Alexandria database"}, "ground_state": {"method": "r²SCAN+rVV10", "program": "our DFT code", "energy_above_hull_meV_per_atom": 104, "magnetic_order": "none"}, "notes_on_the_results": {"notes": ["The remaining notes are on the crystal's structure and ground state.", "The crystal's relaxation began in space group P2_1/m with 10 atoms in the primitive cell, and ended within 0.03 Å of the higher symmetry of space group Cmcm.", "Spin–orbit coupling takes the ground state's density of states at the Fermi level from 0.07 to 0.11 per eV per atom."]}, "run_times": {"this_property": ["Our DFT code, r²SCAN+rVV10 single point with Bader charges (10 atoms, 360 k-points): 21 s on 16 vCPUs (AMD EPYC)."]}}